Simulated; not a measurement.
{"series": "A film of tetragonal (P4mm) BaTiO₃ (001), 17 cation planes thick, ending in BaO, at the polar bulk's lattice, between RuO₂-ended SrRuO₃(001) electrodes", "what_changes": "the interlayer, one plane thick, at the top face", "about": "These values are gathered from the members' own records, and the series may have further members that aren't given here. A pair of members is compared in the methods that have both. The methods disagree on it if two put it in opposite orders, each by more than any stated margin, and it's otherwise too close to tell if one is within that margin. Signs are counted likewise. A percentage is null where the mean size is within the margin. Agreement between methods doesn't show that they're right.", "quantities": [{"quantity": "the electron barrier at the top electrode, with the polarisation pointing towards it, with HSE06's band edges, in eV", "methods_and_checks": ["Each is a shorted, periodic stack at 0 K, relaxed in r²SCAN+rVV10 in VASP from one domain, with interfaces that the learned potential PET-MAD proposed. The other methods are single points on that structure. The electrodes are strained onto the film, by amounts and in cells that can differ between members. An alloy is one ordered arrangement. A stack with an electrode of pure Fe, Co or Ni has collinear spin, and any other has no spin, even if it's magnetic. A barrier is the distance from the Fermi level to the film's band edge, extrapolated to its outermost cations along the straight line of the electrostatic potential at its middle's atoms, whose slope is the field. In a polar (001) fluorite that line is fitted with a tail from each face, which falls to 31% a plane, so its field is the one that the middle would have without the faces' distortions. The values with HSE06's edges are r²SCAN+rVV10's, moved by HSE06's shift of the edge in the film's bulk, so for one bulk their changes are r²SCAN+rVV10's own. These ideal interfaces miss our marks against measured ones, which are rough, oxidised and full of defects. Our 52 barriers with HSE06's edges are a mean of 0.6 eV (28%) off, counting three that we couldn't calculate as wholly wrong, and their changes between electrodes 0.47 eV (94%), with 71% of signs right. In GaN the Fermi level always came out too near the valence band, by up to 1.2 eV. In our own tests, HSE06 in the whole stack differed from its edges alone by a mean of 0.15 eV, and by up to 0.7 (25%). An electrode twice as thick moved two stacks' barriers by up to 0.07 eV (3%), and Quantum ESPRESSO matched VASP's PBEsol barriers to a mean of 0.01 eV (under 1%). Faces of nearly the same energy can have very different barriers, and the search can miss a lower one. Between HfO₂, Hf₀.₅Zr₀.₅O₂ and ZrO₂ on one electrode, beyond the usual shift between those films, 30% of the barriers differed by over 0.25 eV (14% of their mean), and the worst by 2.5 eV, which can reverse the change on switching. So such a difference may come from the face that was found, and not from the film or electrode."], "members": [{"member": "Ca in place of all the outermost cations", "note": "It has doubts on spin, carriers that may spill into the film in r²SCAN+rVV10 and a band edge that may pin a lower method.", "HSE06's edges on r²SCAN+rVV10's line-up": 0.75}, {"member": "Pb in place of all the outermost cations", "note": "It has doubts on spin, carriers that may spill into the film in r²SCAN+rVV10 and a band edge that may pin a lower method.", "HSE06's edges on r²SCAN+rVV10's line-up": 0.75}, {"member": "Sr in place of all the outermost cations", "note": "It has doubts on spin and a band edge that may pin a lower method.", "HSE06's edges on r²SCAN+rVV10's line-up": 0.72}, {"member": "no change", "note": "It has doubts on spin and a band edge that may pin a lower method.", "HSE06's edges on r²SCAN+rVV10's line-up": 0.71}]}, {"quantity": "the electron barrier at the top electrode, with the polarisation pointing towards it, in eV", "methods_and_checks": ["Each is a shorted, periodic stack at 0 K, relaxed in r²SCAN+rVV10 in VASP from one domain, with interfaces that the learned potential PET-MAD proposed. The other methods are single points on that structure. The electrodes are strained onto the film, by amounts and in cells that can differ between members. An alloy is one ordered arrangement. A stack with an electrode of pure Fe, Co or Ni has collinear spin, and any other has no spin, even if it's magnetic. A barrier is the distance from the Fermi level to the film's band edge, extrapolated to its outermost cations along the straight line of the electrostatic potential at its middle's atoms, whose slope is the field. In a polar (001) fluorite that line is fitted with a tail from each face, which falls to 31% a plane, so its field is the one that the middle would have without the faces' distortions. These ideal interfaces miss our marks against measured ones, which are rough, oxidised and full of defects. Our 52 barriers with HSE06's edges are a mean of 0.6 eV (28%) off, counting three that we couldn't calculate as wholly wrong, and their changes between electrodes 0.47 eV (94%), with 71% of signs right. In GaN the Fermi level always came out too near the valence band, by up to 1.2 eV. In our own tests, HSE06 in the whole stack differed from its edges alone by a mean of 0.15 eV, and by up to 0.7 (25%). An electrode twice as thick moved two stacks' barriers by up to 0.07 eV (3%), and Quantum ESPRESSO matched VASP's PBEsol barriers to a mean of 0.01 eV (under 1%). Faces of nearly the same energy can have very different barriers, and the search can miss a lower one. Between HfO₂, Hf₀.₅Zr₀.₅O₂ and ZrO₂ on one electrode, beyond the usual shift between those films, 30% of the barriers differed by over 0.25 eV (14% of their mean), and the worst by 2.5 eV, which can reverse the change on switching. So such a difference may come from the face that was found, and not from the film or electrode."], "members": [{"member": "Ca in place of all the outermost cations", "note": "It has doubts on spin, carriers that may spill into the film in r²SCAN+rVV10 and a band edge that may pin a lower method.", "r²SCAN+rVV10": 0.36, "PBEsol": 0.15, "LDA": 0.11, "RPBE": 0.2, "TASK": 0.49}, {"member": "Pb in place of all the outermost cations", "note": "It has doubts on spin, carriers that may spill into the film in r²SCAN+rVV10 and a band edge that may pin a lower method.", "r²SCAN+rVV10": 0.36, "PBEsol": 0.13, "LDA": 0.09, "RPBE": 0.19, "TASK": 0.5}, {"member": "Sr in place of all the outermost cations", "note": "It has doubts on spin and a band edge that may pin a lower method.", "r²SCAN+rVV10": 0.33, "PBEsol": 0.13, "LDA": 0.08, "RPBE": 0.17, "TASK": 0.47}, {"member": "no change", "note": "It has doubts on spin and a band edge that may pin a lower method.", "r²SCAN+rVV10": 0.31, "PBEsol": 0.1, "LDA": 0.05, "RPBE": 0.15, "TASK": 0.44}], "agreement": {"margin": 0.05, "all methods": {"on_each_member's_sign": {"agree": 3, "disagree": 0, "too_close_to_tell": 1}, "on_each_pair's_order": {"agree": 0, "disagree": 0, "too_close_to_tell": 6}}, "PBEsol against r²SCAN+rVV10": {"on_each_member's_sign": {"agree": 4, "disagree": 0}, "on_each_pair's_order": {"agree": 0, "disagree": 0, "too_close_to_tell": 6}, "mean_difference": -0.212, "mean_absolute_difference_as_percent_of_the_mean_size": 62.5, "mean_absolute_difference_in_changes_between_members_as_percent_of_their_mean_size": null}, "LDA against r²SCAN+rVV10": {"on_each_member's_sign": {"agree": 3, "disagree": 0, "too_close_to_tell": 1}, "on_each_pair's_order": {"agree": 0, "disagree": 0, "too_close_to_tell": 6}, "mean_difference": -0.258, "mean_absolute_difference_as_percent_of_the_mean_size": 75.7, "mean_absolute_difference_in_changes_between_members_as_percent_of_their_mean_size": null}, "RPBE against r²SCAN+rVV10": {"on_each_member's_sign": {"agree": 4, "disagree": 0}, "on_each_pair's_order": {"agree": 0, "disagree": 0, "too_close_to_tell": 6}, "mean_difference": -0.162, "mean_absolute_difference_as_percent_of_the_mean_size": 47.8, "mean_absolute_difference_in_changes_between_members_as_percent_of_their_mean_size": null}, "TASK against r²SCAN+rVV10": {"on_each_member's_sign": {"agree": 4, "disagree": 0}, "on_each_pair's_order": {"agree": 0, "disagree": 0, "too_close_to_tell": 6}, "mean_difference": 0.135, "mean_absolute_difference_as_percent_of_the_mean_size": 39.7, "mean_absolute_difference_in_changes_between_members_as_percent_of_their_mean_size": null}}}, {"quantity": "the electron barrier at the top electrode, with the polarisation pointing away from it, with HSE06's band edges, in eV", "methods_and_checks": ["Each is a shorted, periodic stack at 0 K, relaxed in r²SCAN+rVV10 in VASP from one domain, with interfaces that the learned potential PET-MAD proposed. The other methods are single points on that structure. The electrodes are strained onto the film, by amounts and in cells that can differ between members. An alloy is one ordered arrangement. A stack with an electrode of pure Fe, Co or Ni has collinear spin, and any other has no spin, even if it's magnetic. A barrier is the distance from the Fermi level to the film's band edge, extrapolated to its outermost cations along the straight line of the electrostatic potential at its middle's atoms, whose slope is the field. In a polar (001) fluorite that line is fitted with a tail from each face, which falls to 31% a plane, so its field is the one that the middle would have without the faces' distortions. The values with HSE06's edges are r²SCAN+rVV10's, moved by HSE06's shift of the edge in the film's bulk, so for one bulk their changes are r²SCAN+rVV10's own. These ideal interfaces miss our marks against measured ones, which are rough, oxidised and full of defects. Our 52 barriers with HSE06's edges are a mean of 0.6 eV (28%) off, counting three that we couldn't calculate as wholly wrong, and their changes between electrodes 0.47 eV (94%), with 71% of signs right. In GaN the Fermi level always came out too near the valence band, by up to 1.2 eV. In our own tests, HSE06 in the whole stack differed from its edges alone by a mean of 0.15 eV, and by up to 0.7 (25%). An electrode twice as thick moved two stacks' barriers by up to 0.07 eV (3%), and Quantum ESPRESSO matched VASP's PBEsol barriers to a mean of 0.01 eV (under 1%). Faces of nearly the same energy can have very different barriers, and the search can miss a lower one. Between HfO₂, Hf₀.₅Zr₀.₅O₂ and ZrO₂ on one electrode, beyond the usual shift between those films, 30% of the barriers differed by over 0.25 eV (14% of their mean), and the worst by 2.5 eV, which can reverse the change on switching. So such a difference may come from the face that was found, and not from the film or electrode."], "members": [{"member": "Ca in place of all the outermost cations", "note": "It has doubts on spin, carriers that may spill into the film in r²SCAN+rVV10 and a band edge that may pin a lower method.", "HSE06's edges on r²SCAN+rVV10's line-up": 1.45}, {"member": "La in place of all the outermost cations", "note": "Polarised upwards: Its polarisation reversed. It has doubts on spin, carriers that may spill into the film in r²SCAN+rVV10 and a band edge that may pin a lower method.", "HSE06's edges on r²SCAN+rVV10's line-up": 0.77}, {"member": "Pb in place of all the outermost cations", "note": "It has doubts on spin, carriers that may spill into the film in r²SCAN+rVV10 and a band edge that may pin a lower method.", "HSE06's edges on r²SCAN+rVV10's line-up": 1.32}, {"member": "Sr in place of all the outermost cations", "note": "It has doubts on spin and a band edge that may pin a lower method.", "HSE06's edges on r²SCAN+rVV10's line-up": 1.52}, {"member": "no change", "note": "It has doubts on spin and a band edge that may pin a lower method.", "HSE06's edges on r²SCAN+rVV10's line-up": 1.47}]}, {"quantity": "the electron barrier at the top electrode, with the polarisation pointing away from it, in eV", "methods_and_checks": ["Each is a shorted, periodic stack at 0 K, relaxed in r²SCAN+rVV10 in VASP from one domain, with interfaces that the learned potential PET-MAD proposed. The other methods are single points on that structure. The electrodes are strained onto the film, by amounts and in cells that can differ between members. An alloy is one ordered arrangement. A stack with an electrode of pure Fe, Co or Ni has collinear spin, and any other has no spin, even if it's magnetic. A barrier is the distance from the Fermi level to the film's band edge, extrapolated to its outermost cations along the straight line of the electrostatic potential at its middle's atoms, whose slope is the field. In a polar (001) fluorite that line is fitted with a tail from each face, which falls to 31% a plane, so its field is the one that the middle would have without the faces' distortions. These ideal interfaces miss our marks against measured ones, which are rough, oxidised and full of defects. Our 52 barriers with HSE06's edges are a mean of 0.6 eV (28%) off, counting three that we couldn't calculate as wholly wrong, and their changes between electrodes 0.47 eV (94%), with 71% of signs right. In GaN the Fermi level always came out too near the valence band, by up to 1.2 eV. In our own tests, HSE06 in the whole stack differed from its edges alone by a mean of 0.15 eV, and by up to 0.7 (25%). An electrode twice as thick moved two stacks' barriers by up to 0.07 eV (3%), and Quantum ESPRESSO matched VASP's PBEsol barriers to a mean of 0.01 eV (under 1%). Faces of nearly the same energy can have very different barriers, and the search can miss a lower one. Between HfO₂, Hf₀.₅Zr₀.₅O₂ and ZrO₂ on one electrode, beyond the usual shift between those films, 30% of the barriers differed by over 0.25 eV (14% of their mean), and the worst by 2.5 eV, which can reverse the change on switching. So such a difference may come from the face that was found, and not from the film or electrode."], "members": [{"member": "Ca in place of all the outermost cations", "note": "It has doubts on spin, carriers that may spill into the film in r²SCAN+rVV10 and a band edge that may pin a lower method.", "r²SCAN+rVV10": 1.06, "PBEsol": 0.79, "LDA": 0.75, "RPBE": 0.86, "TASK": 1.3}, {"member": "La in place of all the outermost cations", "note": "Polarised upwards: Its polarisation reversed. It has doubts on spin, carriers that may spill into the film in r²SCAN+rVV10 and a band edge that may pin a lower method.", "r²SCAN+rVV10": 0.38, "PBEsol": 0.2, "LDA": 0.17, "RPBE": 0.27, "TASK": 0.52}, {"member": "Pb in place of all the outermost cations", "note": "It has doubts on spin, carriers that may spill into the film in r²SCAN+rVV10 and a band edge that may pin a lower method.", "r²SCAN+rVV10": 0.93, "PBEsol": 0.65, "LDA": 0.62, "RPBE": 0.74, "TASK": 1.14}, {"member": "Sr in place of all the outermost cations", "note": "It has doubts on spin and a band edge that may pin a lower method.", "r²SCAN+rVV10": 1.13, "PBEsol": 0.84, "LDA": 0.8, "RPBE": 0.91, "TASK": 1.36}, {"member": "no change", "note": "It has doubts on spin and a band edge that may pin a lower method.", "r²SCAN+rVV10": 1.07, "PBEsol": 0.78, "LDA": 0.74, "RPBE": 0.86, "TASK": 1.28}], "agreement": {"margin": 0.05, "all methods": {"on_each_member's_sign": {"agree": 5, "disagree": 0}, "on_each_pair's_order": {"agree": 7, "disagree": 0, "too_close_to_tell": 3}}, "PBEsol against r²SCAN+rVV10": {"on_each_member's_sign": {"agree": 5, "disagree": 0}, "on_each_pair's_order": {"agree": 8, "disagree": 0, "too_close_to_tell": 2}, "mean_difference": -0.262, "mean_absolute_difference_as_percent_of_the_mean_size": 28.7, "mean_absolute_difference_in_changes_between_members_as_percent_of_their_mean_size": 14.6}, "LDA against r²SCAN+rVV10": {"on_each_member's_sign": {"agree": 5, "disagree": 0}, "on_each_pair's_order": {"agree": 8, "disagree": 0, "too_close_to_tell": 2}, "mean_difference": -0.298, "mean_absolute_difference_as_percent_of_the_mean_size": 32.6, "mean_absolute_difference_in_changes_between_members_as_percent_of_their_mean_size": 15.9}, "RPBE against r²SCAN+rVV10": {"on_each_member's_sign": {"agree": 5, "disagree": 0}, "on_each_pair's_order": {"agree": 7, "disagree": 0, "too_close_to_tell": 3}, "mean_difference": -0.186, "mean_absolute_difference_as_percent_of_the_mean_size": 20.4, "mean_absolute_difference_in_changes_between_members_as_percent_of_their_mean_size": 14.6}, "TASK against r²SCAN+rVV10": {"on_each_member's_sign": {"agree": 5, "disagree": 0}, "on_each_pair's_order": {"agree": 9, "disagree": 0, "too_close_to_tell": 1}, "mean_difference": 0.206, "mean_absolute_difference_as_percent_of_the_mean_size": 22.5, "mean_absolute_difference_in_changes_between_members_as_percent_of_their_mean_size": 13.4}}}, {"quantity": "the upward polarisation in the film's middle, as a share of the bulk's at the same strain, after relaxing from the upward state", "methods_and_checks": ["Each is a shorted, periodic stack at 0 K, relaxed in r²SCAN+rVV10 in VASP from one domain, with interfaces that the learned potential PET-MAD proposed. The other methods are single points on that structure. The electrodes are strained onto the film, by amounts and in cells that can differ between members. An alloy is one ordered arrangement. A stack with an electrode of pure Fe, Co or Ni has collinear spin, and any other has no spin, even if it's magnetic. The barriers' changes on switching also miss our mark. Eight are a mean of 0.7 eV (130%) from measured ones, which is worse than guessing no change. SrRuO₃'s screening length on BaTiO₃ is 2.1 and 3.4 times two measured ones. An electrode twice as thick moved two stacks' changes by 0.05 eV (14 and 10%). Faces of nearly the same energy can have very different barriers, and the search can miss a lower one. Between HfO₂, Hf₀.₅Zr₀.₅O₂ and ZrO₂ on one electrode, beyond the usual shift between those films, 30% of the barriers differed by over 0.25 eV (14% of their mean), and the worst by 2.5 eV, which can reverse the change on switching. So such a difference may come from the face that was found, and not from the film or electrode."], "members": [{"member": "Ca in place of all the outermost cations", "note": "It has doubts on spin, carriers that may spill into the film in r²SCAN+rVV10 and a band edge that may pin a lower method.", "r²SCAN+rVV10": 0.68}, {"member": "La in place of all the outermost cations", "note": "Polarised upwards: Its polarisation reversed. It has doubts on spin, carriers that may spill into the film in r²SCAN+rVV10 and a band edge that may pin a lower method.", "r²SCAN+rVV10": -0.93}, {"member": "Pb in place of all the outermost cations", "note": "It has doubts on spin, carriers that may spill into the film in r²SCAN+rVV10 and a band edge that may pin a lower method.", "r²SCAN+rVV10": 0.65}, {"member": "Sr in place of all the outermost cations", "note": "It has doubts on spin and a band edge that may pin a lower method.", "r²SCAN+rVV10": 0.63}, {"member": "no change", "note": "It has doubts on spin and a band edge that may pin a lower method.", "r²SCAN+rVV10": 0.62}]}, {"quantity": "the downward polarisation in the film's middle, as a share of the bulk's at the same strain, after relaxing from the downward state", "methods_and_checks": ["Each is a shorted, periodic stack at 0 K, relaxed in r²SCAN+rVV10 in VASP from one domain, with interfaces that the learned potential PET-MAD proposed. The other methods are single points on that structure. The electrodes are strained onto the film, by amounts and in cells that can differ between members. An alloy is one ordered arrangement. A stack with an electrode of pure Fe, Co or Ni has collinear spin, and any other has no spin, even if it's magnetic. The barriers' changes on switching also miss our mark. Eight are a mean of 0.7 eV (130%) from measured ones, which is worse than guessing no change. SrRuO₃'s screening length on BaTiO₃ is 2.1 and 3.4 times two measured ones. An electrode twice as thick moved two stacks' changes by 0.05 eV (14 and 10%). Faces of nearly the same energy can have very different barriers, and the search can miss a lower one. Between HfO₂, Hf₀.₅Zr₀.₅O₂ and ZrO₂ on one electrode, beyond the usual shift between those films, 30% of the barriers differed by over 0.25 eV (14% of their mean), and the worst by 2.5 eV, which can reverse the change on switching. So such a difference may come from the face that was found, and not from the film or electrode."], "members": [{"member": "Ca in place of all the outermost cations", "note": "It has doubts on spin, carriers that may spill into the film in r²SCAN+rVV10 and a band edge that may pin a lower method.", "r²SCAN+rVV10": 0.64}, {"member": "La in place of all the outermost cations", "note": "Polarised upwards: Its polarisation reversed. It has doubts on spin, carriers that may spill into the film in r²SCAN+rVV10 and a band edge that may pin a lower method.", "r²SCAN+rVV10": 0.92}, {"member": "Pb in place of all the outermost cations", "note": "It has doubts on spin, carriers that may spill into the film in r²SCAN+rVV10 and a band edge that may pin a lower method.", "r²SCAN+rVV10": 0.72}, {"member": "Sr in place of all the outermost cations", "note": "It has doubts on spin and a band edge that may pin a lower method.", "r²SCAN+rVV10": 0.58}]}, {"quantity": "the top electrode's electron barrier with the polarisation pointing away from it, less that with it pointing towards it, in eV", "methods_and_checks": ["Each is a shorted, periodic stack at 0 K, relaxed in r²SCAN+rVV10 in VASP from one domain, with interfaces that the learned potential PET-MAD proposed. The other methods are single points on that structure. The electrodes are strained onto the film, by amounts and in cells that can differ between members. An alloy is one ordered arrangement. A stack with an electrode of pure Fe, Co or Ni has collinear spin, and any other has no spin, even if it's magnetic. A barrier is the distance from the Fermi level to the film's band edge, extrapolated to its outermost cations along the straight line of the electrostatic potential at its middle's atoms, whose slope is the field. In a polar (001) fluorite that line is fitted with a tail from each face, which falls to 31% a plane, so its field is the one that the middle would have without the faces' distortions. A cubic electrode on a perovskite starts from one registry in both polarities, and otherwise each polarity has its own lowest interfaces. A change in their bonding can outweigh the imperfect screening, and reverse the sign. The barriers' changes on switching also miss our mark. Eight are a mean of 0.7 eV (130%) from measured ones, which is worse than guessing no change. SrRuO₃'s screening length on BaTiO₃ is 2.1 and 3.4 times two measured ones. An electrode twice as thick moved two stacks' changes by 0.05 eV (14 and 10%). Faces of nearly the same energy can have very different barriers, and the search can miss a lower one. Between HfO₂, Hf₀.₅Zr₀.₅O₂ and ZrO₂ on one electrode, beyond the usual shift between those films, 30% of the barriers differed by over 0.25 eV (14% of their mean), and the worst by 2.5 eV, which can reverse the change on switching. So such a difference may come from the face that was found, and not from the film or electrode."], "members": [{"member": "Ca in place of all the outermost cations", "note": "It has doubts on spin, carriers that may spill into the film in r²SCAN+rVV10 and a band edge that may pin a lower method.", "r²SCAN+rVV10": 0.71, "PBEsol": 0.64, "LDA": 0.64, "RPBE": 0.66, "TASK": 0.81}, {"member": "Pb in place of all the outermost cations", "note": "It has doubts on spin, carriers that may spill into the film in r²SCAN+rVV10 and a band edge that may pin a lower method.", "r²SCAN+rVV10": 0.57, "PBEsol": 0.53, "LDA": 0.53, "RPBE": 0.55, "TASK": 0.64}, {"member": "Sr in place of all the outermost cations", "note": "It has doubts on spin and a band edge that may pin a lower method.", "r²SCAN+rVV10": 0.8, "PBEsol": 0.72, "LDA": 0.72, "RPBE": 0.74, "TASK": 0.89}, {"member": "no change", "note": "It has doubts on spin and a band edge that may pin a lower method.", "r²SCAN+rVV10": 0.76, "PBEsol": 0.68, "LDA": 0.68, "RPBE": 0.7, "TASK": 0.84}], "agreement": {"margin": 0.05, "all methods": {"on_each_member's_sign": {"agree": 4, "disagree": 0}, "on_each_pair's_order": {"agree": 4, "disagree": 0, "too_close_to_tell": 2}}, "PBEsol against r²SCAN+rVV10": {"on_each_member's_sign": {"agree": 4, "disagree": 0}, "on_each_pair's_order": {"agree": 4, "disagree": 0, "too_close_to_tell": 2}, "mean_difference": -0.0675, "mean_absolute_difference_as_percent_of_the_mean_size": 9.5, "mean_absolute_difference_in_changes_between_members_as_percent_of_their_mean_size": 17.6}, "LDA against r²SCAN+rVV10": {"on_each_member's_sign": {"agree": 4, "disagree": 0}, "on_each_pair's_order": {"agree": 4, "disagree": 0, "too_close_to_tell": 2}, "mean_difference": -0.0675, "mean_absolute_difference_as_percent_of_the_mean_size": 9.5, "mean_absolute_difference_in_changes_between_members_as_percent_of_their_mean_size": 17.6}, "RPBE against r²SCAN+rVV10": {"on_each_member's_sign": {"agree": 4, "disagree": 0}, "on_each_pair's_order": {"agree": 4, "disagree": 0, "too_close_to_tell": 2}, "mean_difference": -0.0475, "mean_absolute_difference_as_percent_of_the_mean_size": 6.7, "mean_absolute_difference_in_changes_between_members_as_percent_of_their_mean_size": 17.6}, "TASK against r²SCAN+rVV10": {"on_each_member's_sign": {"agree": 4, "disagree": 0}, "on_each_pair's_order": {"agree": 4, "disagree": 0, "too_close_to_tell": 2}, "mean_difference": 0.085, "mean_absolute_difference_as_percent_of_the_mean_size": 12.0, "mean_absolute_difference_in_changes_between_members_as_percent_of_their_mean_size": 13.5}}}, {"quantity": "the top electrode's effective screening length, in Å", "methods_and_checks": ["Each is a shorted, periodic stack at 0 K, relaxed in r²SCAN+rVV10 in VASP from one domain, with interfaces that the learned potential PET-MAD proposed. The other methods are single points on that structure. The electrodes are strained onto the film, by amounts and in cells that can differ between members. An alloy is one ordered arrangement. A stack with an electrode of pure Fe, Co or Ni has collinear spin, and any other has no spin, even if it's magnetic. A barrier is the distance from the Fermi level to the film's band edge, extrapolated to its outermost cations along the straight line of the electrostatic potential at its middle's atoms, whose slope is the field. In a polar (001) fluorite that line is fitted with a tail from each face, which falls to 31% a plane, so its field is the one that the middle would have without the faces' distortions. The effective screening length is ε₀ times the barrier's change on switching, over the displacement field's. A cubic electrode on a perovskite starts from one registry in both polarities, and otherwise each polarity has its own lowest interfaces. A change in their bonding can outweigh the imperfect screening, and reverse the sign. The barriers' changes on switching also miss our mark. Eight are a mean of 0.7 eV (130%) from measured ones, which is worse than guessing no change. SrRuO₃'s screening length on BaTiO₃ is 2.1 and 3.4 times two measured ones. An electrode twice as thick moved two stacks' changes by 0.05 eV (14 and 10%). Faces of nearly the same energy can have very different barriers, and the search can miss a lower one. Between HfO₂, Hf₀.₅Zr₀.₅O₂ and ZrO₂ on one electrode, beyond the usual shift between those films, 30% of the barriers differed by over 0.25 eV (14% of their mean), and the worst by 2.5 eV, which can reverse the change on switching. So such a difference may come from the face that was found, and not from the film or electrode."], "members": [{"member": "Ca in place of all the outermost cations", "note": "It has doubts on spin, carriers that may spill into the film in r²SCAN+rVV10 and a band edge that may pin a lower method.", "r²SCAN+rVV10": 0.144}, {"member": "Pb in place of all the outermost cations", "note": "It has doubts on spin, carriers that may spill into the film in r²SCAN+rVV10 and a band edge that may pin a lower method.", "r²SCAN+rVV10": 0.112}, {"member": "Sr in place of all the outermost cations", "note": "It has doubts on spin and a band edge that may pin a lower method.", "r²SCAN+rVV10": 0.18}, {"member": "no change", "note": "It has doubts on spin and a band edge that may pin a lower method.", "r²SCAN+rVV10": 0.168}]}, {"quantity": "the built-in voltage, as the top's electron barrier less the bottom's at no displacement field, in V", "methods_and_checks": ["Each is a shorted, periodic stack at 0 K, relaxed in r²SCAN+rVV10 in VASP from one domain, with interfaces that the learned potential PET-MAD proposed. The other methods are single points on that structure. The electrodes are strained onto the film, by amounts and in cells that can differ between members. An alloy is one ordered arrangement. A stack with an electrode of pure Fe, Co or Ni has collinear spin, and any other has no spin, even if it's magnetic. A barrier is the distance from the Fermi level to the film's band edge, extrapolated to its outermost cations along the straight line of the electrostatic potential at its middle's atoms, whose slope is the field. In a polar (001) fluorite that line is fitted with a tail from each face, which falls to 31% a plane, so its field is the one that the middle would have without the faces' distortions. The four built-in voltages that we checked against measurements were a mean of 1.3 V (about 190%) off, and two had the wrong sign. Faces of nearly the same energy can have very different barriers, and the search can miss a lower one. Between HfO₂, Hf₀.₅Zr₀.₅O₂ and ZrO₂ on one electrode, beyond the usual shift between those films, 30% of the barriers differed by over 0.25 eV (14% of their mean), and the worst by 2.5 eV, which can reverse the change on switching. So such a difference may come from the face that was found, and not from the film or electrode."], "members": [{"member": "Ca in place of all the outermost cations", "note": "It has doubts on spin, carriers that may spill into the film in r²SCAN+rVV10 and a band edge that may pin a lower method.", "r²SCAN+rVV10": 0.03, "PBEsol": 0.05, "LDA": 0.05, "RPBE": 0.04, "TASK": 0.05}, {"member": "Pb in place of all the outermost cations", "note": "It has doubts on spin, carriers that may spill into the film in r²SCAN+rVV10 and a band edge that may pin a lower method.", "r²SCAN+rVV10": -0.07, "PBEsol": -0.06, "LDA": -0.06, "RPBE": -0.06, "TASK": -0.06}, {"member": "Sr in place of all the outermost cations", "note": "It has doubts on spin and a band edge that may pin a lower method.", "r²SCAN+rVV10": 0.05, "PBEsol": 0.06, "LDA": 0.06, "RPBE": 0.05, "TASK": 0.07}], "agreement": {"margin": 0.05, "all methods": {"on_each_member's_sign": {"agree": 1, "disagree": 0, "too_close_to_tell": 2}, "on_each_pair's_order": {"agree": 2, "disagree": 0, "too_close_to_tell": 1}}, "PBEsol against r²SCAN+rVV10": {"on_each_member's_sign": {"agree": 1, "disagree": 0, "too_close_to_tell": 2}, "on_each_pair's_order": {"agree": 2, "disagree": 0, "too_close_to_tell": 1}, "mean_difference": 0.0133, "mean_absolute_difference_as_percent_of_the_mean_size": 26.7, "mean_absolute_difference_in_changes_between_members_as_percent_of_their_mean_size": 8.3}, "LDA against r²SCAN+rVV10": {"on_each_member's_sign": {"agree": 1, "disagree": 0, "too_close_to_tell": 2}, "on_each_pair's_order": {"agree": 2, "disagree": 0, "too_close_to_tell": 1}, "mean_difference": 0.0133, "mean_absolute_difference_as_percent_of_the_mean_size": 26.7, "mean_absolute_difference_in_changes_between_members_as_percent_of_their_mean_size": 8.3}, "RPBE against r²SCAN+rVV10": {"on_each_member's_sign": {"agree": 1, "disagree": 0, "too_close_to_tell": 2}, "on_each_pair's_order": {"agree": 2, "disagree": 0, "too_close_to_tell": 1}, "mean_difference": 0.00667, "mean_absolute_difference_as_percent_of_the_mean_size": 13.3, "mean_absolute_difference_in_changes_between_members_as_percent_of_their_mean_size": 8.3}, "TASK against r²SCAN+rVV10": {"on_each_member's_sign": {"agree": 1, "disagree": 0, "too_close_to_tell": 2}, "on_each_pair's_order": {"agree": 2, "disagree": 0, "too_close_to_tell": 1}, "mean_difference": 0.0167, "mean_absolute_difference_as_percent_of_the_mean_size": 33.3, "mean_absolute_difference_in_changes_between_members_as_percent_of_their_mean_size": 8.3}}}, {"quantity": "the energy polarised upwards less downwards, in J/m²", "methods_and_checks": ["Each is a shorted, periodic stack at 0 K, relaxed in r²SCAN+rVV10 in VASP from one domain, with interfaces that the learned potential PET-MAD proposed. The other methods are single points on that structure. The electrodes are strained onto the film, by amounts and in cells that can differ between members. An alloy is one ordered arrangement. A stack with an electrode of pure Fe, Co or Ni has collinear spin, and any other has no spin, even if it's magnetic. These energies have no measured values to be checked against. Faces of nearly the same energy can have very different barriers, and the search can miss a lower one. Between HfO₂, Hf₀.₅Zr₀.₅O₂ and ZrO₂ on one electrode, beyond the usual shift between those films, 30% of the barriers differed by over 0.25 eV (14% of their mean), and the worst by 2.5 eV, which can reverse the change on switching. So such a difference may come from the face that was found, and not from the film or electrode."], "members": [{"member": "Ca in place of all the outermost cations", "note": "It has doubts on spin, carriers that may spill into the film in r²SCAN+rVV10 and a band edge that may pin a lower method.", "r²SCAN+rVV10": -0.01, "PBEsol": -0.02, "LDA": 0.0, "RPBE": -0.06}, {"member": "Pb in place of all the outermost cations", "note": "It has doubts on spin, carriers that may spill into the film in r²SCAN+rVV10 and a band edge that may pin a lower method.", "r²SCAN+rVV10": 0.04, "PBEsol": 0.03, "LDA": 0.03, "RPBE": 0.04}, {"member": "Sr in place of all the outermost cations", "note": "It has doubts on spin and a band edge that may pin a lower method.", "r²SCAN+rVV10": -0.02, "PBEsol": -0.02, "LDA": 0.01, "RPBE": -0.07}], "agreement": {"margin": 0.03, "all methods": {"on_each_member's_sign": {"agree": 0, "disagree": 0, "too_close_to_tell": 3}, "on_each_pair's_order": {"agree": 0, "disagree": 0, "too_close_to_tell": 3}}, "PBEsol against r²SCAN+rVV10": {"on_each_member's_sign": {"agree": 0, "disagree": 0, "too_close_to_tell": 3}, "on_each_pair's_order": {"agree": 2, "disagree": 0, "too_close_to_tell": 1}, "mean_difference": -0.00667, "mean_absolute_difference_as_percent_of_the_mean_size": null, "mean_absolute_difference_in_changes_between_members_as_percent_of_their_mean_size": 16.7}, "LDA against r²SCAN+rVV10": {"on_each_member's_sign": {"agree": 0, "disagree": 0, "too_close_to_tell": 3}, "on_each_pair's_order": {"agree": 0, "disagree": 0, "too_close_to_tell": 3}, "mean_difference": 0.01, "mean_absolute_difference_as_percent_of_the_mean_size": null, "mean_absolute_difference_in_changes_between_members_as_percent_of_their_mean_size": 66.7}, "RPBE against r²SCAN+rVV10": {"on_each_member's_sign": {"agree": 1, "disagree": 0, "too_close_to_tell": 2}, "on_each_pair's_order": {"agree": 2, "disagree": 0, "too_close_to_tell": 1}, "mean_difference": -0.0333, "mean_absolute_difference_as_percent_of_the_mean_size": null, "mean_absolute_difference_in_changes_between_members_as_percent_of_their_mean_size": 83.3}}}]}